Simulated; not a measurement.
{"formula": "Ce3NiS6", "space_group": "Cmc2_1", "property": "relaxed structure and formation energy", "method": {"name": "r²SCAN", "program": "dft", "known_error": "On magnetic metals in our tests, it missed measured formation enthalpies by 0.08 eV per atom and volumes by 2% on average. Its competing phases and elements may have used any of our builds. Put on one zero, their energies agreed within 0.13 meV per atom in nine of ten, but about one magnetic run in fifty ended in another state."}, "notes": ["A learned potential took the relaxation's first steps, and DFT finished it. No distortion of lower symmetry was looked for, except any that an order of spins or orbitals brings, so the crystal may be unstable against one.", "The hull is built from a list of measured and predicted phases of these elements, in the same method. Most of those were relaxed by a learned potential and then loosely by DFT, which in a few left the potential's cell as it was.", "In our tests the cohesive energies of 22 transition metals missed by 0.4 eV per atom on average, and a compound carries its elements' errors in proportion.", "A label such as Ce1 counts that element's sites, in the structure's order.", "The formation energy is relative to fcc Ce, ferromagnetic fcc Ni and orthorhombic S₈.", "Our list of phases has no other structure of this formula, so none was compared.", "r²SCAN leaves the 4f electron of trivalent Ce at the Fermi level, which can make an insulator a metal. A partly filled 4f shell has several states in r²SCAN, and a calculation can end in one that is up to 0.1 eV per atom above the lowest.", "Without a U, r²SCAN can turn an insulating sulfide or selenide with moments into a metal, as r²SCAN did GaV₄S₈ in our tests, though most such metals had no gap in HSE06 either.", "r²SCAN can give a metal moments that are too large, or that the real one lacks, and can choose the wrong order.", "The moment on Ce is the spin alone, without the orbital moment, which opposes the spin and is usually larger."], "caution": "Some of these results are doubtful; see the notes after them.", "structure": {"cell": {"a": 10.904, "b": 13.412, "c": 6.604}, "sites": [["Ce", "4a", 0, 0.1077, 0], ["Ce", "8b", 0.1824, 0.3957, 0.078], ["Ni", "4a", 0, 0.3068, 0.6179], ["S", "4a", 0, 0.2795, 0.2743], ["S", "4a", 0, 0.4601, 0.774], ["S", "8b", 0.1604, 0.0244, 0.2897], ["S", "8b", 0.1606, 0.2374, 0.7899]], "relaxed_in": "r²SCAN", "before_relaxation": {"source": "a calculated one from the Alexandria database", "space_group": "Cmc2_1", "cell": {"a": 10.826, "b": 13.323, "c": 6.301}, "sites": [["Ce", "4a", 0, 0.1136, 0], ["Ce", "8b", 0.1759, 0.3944, 0.0822], ["Ni", "4a", 0, 0.3071, 0.6573], ["S", "4a", 0, 0.2803, 0.2943], ["S", "4a", 0, 0.4643, 0.7752], ["S", "8b", 0.1614, 0.0243, 0.2924], ["S", "8b", 0.1667, 0.2352, 0.7991]]}}, "values": {"formation_energy_eV_per_atom": -1.895, "energy_above_hull_meV_per_atom": 54, "cohesive_energy_eV_per_atom": 5.32, "band_gap_eV": 0.0, "states_at_fermi_level_per_eV_per_atom": 1.41, "unenhanced_sommerfeld_coefficient_mJ_per_K2_per_mol_of_atoms": 3.33, "density_g_per_cm3": 4.62, "volume_Å3_per_atom": 24.15, "magnetic_order": "antiferromagnetic", "kind_of_order_is_decided_in_this_method": false, "net_moment_μB_per_formula_unit": 0.0, "dimensions_of_bonding": 3, "is_polar": true, "nearest_neighbours_Å": {"Ni–S": 2.29, "Ce–S": 2.78}, "neighbours": {"Ce1": "7 S at 2.82 to 2.93 Å", "Ce2": "7 S at 2.78 to 3.06 Å", "Ni": "4 S (2 at 2.29 and 2 at 2.30 Å) [NiS₄ tetrahedron, angles 98 to 126°]", "S1 and S4": "1 Ni at 2.29 to 2.30 Å and 3 Ce at 2.83 to 2.93 Å", "S2": "1 Ni at 2.30 Å and 4 Ce (2 at 2.96 and 2 at 3.06 Å)", "S3": "4 Ce at 2.78 to 2.85 Å"}, "shortest_distances_of_other_pairs_Å": {"Ce–Ni": 3.67, "Ce–Ce": 3.98}, "lowest_mixture_of_other_formulas": [{"formula": "Ce3S5", "space_group": "Pnma", "share_of_atoms": 0.8, "formation_energy_eV_per_atom": -2.314, "structure_is_by_analogy": true}, {"formula": "NiS", "space_group": "P6_3/mmc", "share_of_atoms": 0.2, "formation_energy_eV_per_atom": -0.486}], "energy_above_that_mixture_meV_per_atom": 54}, "notes_on_the_results": {"notes": ["The states at the Fermi level are averaged over about 0.1 eV. Its bands overlap so little that this average may be what gives it most of them, so they and the Sommerfeld coefficient are only rough.", "Through its 7 S, Ce1 shares edges with 8 Ce and 1 Ni, and corners with 2 Ce and 1 Ni. Through its 7 S, Ce2 shares a face with 1 Ce, edges with 5 Ce and 1 Ni, and corners with 5 Ce and 3 Ni. Through its 4 S, Ni shares edges with 3 Ce, and corners with 7 Ce.", "The relaxed crystal is itself among the listed phases, one from Alexandria.", "The magnetic order is undecided, since the lowest states are too close to rank with confidence.", "Any gap is under 0.05 eV, as the valence and conduction bands touch or nearly do."]}, "run_times": {"relaxation_and_ground_state": ["The learned potential PET-OMat, first guess at the structure, which DFT may not use (20 atoms): 8 s on 4 vCPUs (AMD EPYC).", "r²SCAN single point, 2 runs (20 atoms): 51 s (90 k-points, light settings) and 83 s (24 k-points, spin-polarised) on 4 vCPUs (Intel Xeon).", "r²SCAN single point, 40 runs (spin-polarised): from 37 s (40 atoms, 54 k-points, light settings) to 6.8 min (20 atoms, 90 k-points, light settings) on 16 vCPUs, summing to 91 min.", "r²SCAN relaxation, with its SCF unconverged, 2 runs (20 atoms, spin-polarised): 11 min (90 k-points, 1 step) and 17 min (192 k-points) on 16 vCPUs (Intel Xeon).", "r²SCAN relaxation (20 atoms, 90 k-points, spin-polarised, 10 steps): 88 min on 16 vCPUs (Intel Xeon).", "r²SCAN relaxation (20 atoms, 192 k-points, spin-polarised, 6 steps): 55 min on 32 vCPUs (Intel Xeon).", "r²SCAN single point, 23 runs (spin-polarised): from 8.4 min (20 atoms, 90 k-points, light settings) to 72 min (40 atoms, 54 k-points, light settings) on 16 vCPUs, summing to 10 h.", "r²SCAN single point, with its SCF unconverged, 2 runs (20 atoms, 90 k-points, spin-polarised, light settings): 6.7 to 7.2 min each on 16 vCPUs (Intel Xeon).", "r²SCAN relaxation, 2 runs (spin-polarised, 4 steps): 6.7 min (20 atoms, 192 k-points) and 7.7 min (40 atoms, 96 k-points) on 16 vCPUs (Intel Xeon).", "r²SCAN single point with band energies (40 atoms, 96 k-points, bands at 84 k-points, spin-polarised): 6.8 min on 16 vCPUs (Intel Xeon).", "Together these used 256 vCPU-hours."]}}